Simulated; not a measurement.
{"formula": "Pr3TiSb5", "space_group": "P6_3/mcm", "property": "band gap", "method": {"name": "HSE06, without phonons or spin–orbit coupling", "program": "our DFT code", "known_error": "In our tests HSE06 closed several narrow gaps, of up to 0.3 eV, and an optical one of 0.75 eV. A zero can also be false where the real crystal has a lower symmetry."}, "notes": ["The remaining notes are on the crystal's structure and ground state.", "Pr is calculated as trivalent, with its 4f electrons held in the core, so their moment and levels are left out. Its PAW file is pslibrary's, regenerated with an added f projector that was set by agreement with VASP.", "The ground state's values with spin–orbit coupling are our DFT code's without it, plus the changes that VASP finds in r²SCAN, since our DFT code can't add it with our PAW files that hold 4f electrons in the core."], "values": {"band_gap_eV": 0.0}, "structure": {"cell": {"a": 9.49, "c": 6.231}, "sites": [["Pr", "6g", 0.3817, 0, 0.25], ["Ti", "2b", 0, 0, 0], ["Sb", "4d", "1/3", "2/3", 0], ["Sb", "6g", 0.7488, 0, 0.25]], "relaxed_in": "r²SCAN+rVV10", "starting_structure": "a measured one from the Crystallography Open Database"}, "ground_state": {"method": "r²SCAN+rVV10", "program": "our DFT code", "energy_above_hull_meV_per_atom": 25, "band_gap_eV": 0.0, "band_gap_with_spin_orbit_eV": 0.0, "magnetic_order_without_4f_moments": "none"}, "run_times": {"this_property": ["Our DFT code, HSE06 single point with band energies (18 atoms, 45 k-points, bands at 6 k-points): 6.1 min on 16 vCPUs (AMD EPYC)."]}}